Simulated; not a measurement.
{"formula": "Pd5SnAs", "space_group": "P4/mmm", "property": "electric field gradients and quadrupole couplings", "method": {"name": "r²SCAN", "program": "our DFT code", "known_error": "In our tests on 74 crystals, 83 quadrupole couplings of various elements lay typically 10% from the measured ones, and within 25% four times in five, though small ones can be far off."}, "notes": ["The gradients are for atoms at rest. Vzz is the tensor's principal value of largest size. A coupling is the size of eQVzz/h, for the isotope's tabulated quadrupole moment Q (Stone, IAEA, INDC(NDS)-0833, 2021). A site's number counts its element's sites in the structure's order.", "Spin–orbit coupling is left out, which can move the gradients at and beside Sn. In our tests it moved some heavy elements' by next to nothing, and Bi's in Bi₂Se₃ by over half."], "caution": "Some of these results are doubtful; see the notes after them.", "values": {"sites": {"Pd1": {"Vzz_1e21_V_per_m2": null}, "Pd2": {"Vzz_1e21_V_per_m2": null}, "Sn": {"Vzz_1e21_V_per_m2": 0.46, "asymmetry": 0.0}, "As": {"Vzz_1e21_V_per_m2": 1.76, "asymmetry": 0.0, "Vzz_axis": "along c", "isotope": "75As", "quadrupole_coupling_size_MHz": 13.2, "highest_NQR_line_MHz": 6.62}}}, "structure": {"cell": {"a": 4.026, "c": 7.019}, "sites": [["Pd", "1a", 0, 0, 0], ["Pd", "4i", 0, 0.5, 0.2872], ["Sn", "1c", 0.5, 0.5, 0], ["As", "1b", 0, 0, 0.5]], "relaxed_in": "r²SCAN", "starting_structure": "a calculated one, made by putting other elements into a structure from the Materials Project or the Crystallography Open Database and relaxing it with the learned potential PET-OMat"}, "ground_state": {"method": "r²SCAN", "program": "our DFT code", "energy_above_hull_meV_per_atom": 0, "magnetic_order": "none"}, "repeats": [{"of": "a calculation of field gradients", "report": ["Where the record gives no value, any figure that this repeat has for it isn't a value either.", "Electric field gradients at As, by VASP in r²SCAN, for the crystal at rest. Vzz is the tensor's principal value of largest size, in 10²¹ V/m², and η its asymmetry. C_Q is the size of eQVzz/h, for ⁷⁵As, which has spin 3/2 and Q = +311 mb. Every atom is held where it was in our DFT code's calculation of the field gradients.", "As: Vzz = +1.64 along c and η = 0, so ⁷⁵As has C_Q = 12.4 MHz and its NQR line at 6.18 MHz.", "Vzz at other sites: Pd1 −4.16, Pd2 −2.90, Sn +0.55. Vzz at Pd is unsure, since it's what is left of large parts that cancel, on which our codes have disagreed.", "Spin–orbit coupling is left out, which can move the gradients at and beside Sn.", "In our tests in r²SCAN, gradients of over 10²¹ V/m² differed between the two codes by 2.5% in the median, and by 14% or more at one site in ten.", "The number of sites follows from the structure, which the repeat holds, so it isn't checked."]}], "notes_on_the_results": {"notes": ["In 10²¹ V/m², Vzz comes out as −4.36 (asymmetry 0.00) at Pd1 and −2.38 (asymmetry 0.08) at Pd2. That isn't given as a value, since it's what is left of large parts that cancel, on which our codes have disagreed.", "By Löwdin's projections, As's p orbital along the axis of Vzz holds 1.18 electrons, and the two across it 1.19 each on average. These counts move charge from anions to cations, so they compare only between sites with like neighbours, and to about 0.03 electron. In our tests an imbalance of under 0.2 electron followed the gradient poorly.", "At Sn, a coarser mesh of k-points may change the gradient by up to a quarter, or by 0.04 × 10²¹ V/m² where it is small."]}, "run_times": {"this_property": ["Our DFT code, r²SCAN single point with electric field gradients (7 atoms, 3,468 k-points): 15 s on 16 vCPUs (AMD EPYC).", "Our DFT code, r²SCAN single point with electric field gradients (7 atoms, 1,536 k-points): 24 s on 4 vCPUs (AMD EPYC).", "Our DFT code, r²SCAN single point (7 atoms, 720 k-points): 22 s on 4 vCPUs (AMD EPYC).", "Together these used 7.1 vCPU-minutes."]}}